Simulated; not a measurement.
{"formula": "Ni9In2Sb", "space_group": "P4/mmm", "property": "magnetocrystalline anisotropy and orbital moments", "method": {"name": "r²SCAN with spin–orbit coupling, in the projected form, by second variation, summed by tetrahedra, without the spins' canting", "program": "dft", "known_error": "On 20 ferromagnetic metals in our tests, given their measured structures and orders, it had the measured easy direction for 16 and the anisotropy constant within a factor of two for 10, but another order can reverse its sign. r²SCAN has no unique form for spins that can tilt. On 60 random magnets with small cells, in the DFT code but with smearing, older PAW data and coarser k-meshes, the spin–orbit part in its multicollinear form, which we trust less, differed from the projected form's by a median of 21%, and had the other sign for 6."}, "notes": ["The anisotropy is for 0 K, and includes the dipolar energy. We haven't tested the orbital moments against measurements."], "caution": "The crystal's structure or ground state is in some doubt; see the notes after the results.", "values": {"anisotropy_constant_MJ_per_m3": 0.13, "anisotropy_energy_meV_per_magnetic_atom": 0.015, "easy_axis": "c", "direction_is_clear_of_the_k_point_error": true, "orbital_moments_μB": {"spins along c": {"Ni2": 0.027, "Ni3": 0.014, "Ni4": 0.02}, "spins along a": {"Ni2": 0.027, "Ni3": 0.03, "Ni4": 0.011}}}, "structure": {"cell": {"a": 3.691, "c": 11.095}, "sites": [["Ni", "1a", 0, 0, 0], ["Ni", "2e", 0, 0.5, 0.5], ["Ni", "2g", 0, 0, 0.3317], ["Ni", "4i", 0, 0.5, 0.1643], ["In", "2h", 0.5, 0.5, 0.3336], ["Sb", "1c", 0.5, 0.5, 0]], "relaxed_in": "r²SCAN", "starting_structure": "a calculated one from the Alexandria database"}, "ground_state": {"method": "r²SCAN", "program": "dft", "energy_above_hull_meV_per_atom": 50, "magnetic_order": "antiferromagnetic", "kind_of_order_is_decided_in_this_method": false}, "notes_on_the_results": {"notes": ["In the calculated order, spins are parallel out to 2.63 Å, and opposed in all of the Ni4–Ni4 pairs at 3.65 Å and in none of the Ni2–Ni2 pairs at 3.69 Å. An element's sites are numbered as they come in the structure. The real crystal's pattern can be another.", "Spin–orbit coupling is added to the collinear state by second variation. In r²SCAN the spin moments within atomic spheres are Ni2 ±0.39, Ni3 ±0.33, Ni4 ±0.21 μB.", "The easy axis is c. Spins at right angles to it, along a, cost 0.0148 meV per magnetic atom more, so K = 0.126 MJ/m³, to within about 0.044 from the k-points and how they are summed.", "In meV per magnetic atom, the energy along a less that along c is made of +0.0056 from spin–orbit coupling in second variation with smearing, +0.0104 from removing the smearing and −0.0012 from the dipolar fields between the atoms (without a sample's shape). Half the change in each element's spin–orbit energy is Ni +0.0006, In +0.0017, Sb +0.0011. That splits what two elements cause together equally between them, and would add up to the first part if second order were exact. Here the shares add up to +0.0034, which is far from it, so they are at best a rough guide to which element causes the anisotropy.", "Orbital moments are means over a site's atoms, projected on orthogonalised (Löwdin) atomic orbitals, in second variation, and positive where parallel to the atom's spin.", "The dipolar part is summed over the spin density of the run without spin–orbit coupling. It leaves out each atom's field on itself, taking an atom to be all the points that lie nearest to it.", "In its projected form, r²SCAN sees the spin density only along the direction that is being tested, so a tilt of the spins away from that direction has no exchange field. Symmetry lets the spins cant when they lie along some of these directions. The projected form leaves out the energy of that canting, which can exceed the whole anisotropy, and reverse its sign.", "The finest k-mesh has 1,296 points. The directions' energies are summed on it by tetrahedra, which have no smearing but converge more slowly with the k-mesh. The density, the spin and orbital moments and the elements' shares have a Gaussian smearing of 0.1 eV. The PAW data and the cutoff, of 528 eV, are the defaults of the DFT code.", "The remaining notes are on the crystal's structure and ground state.", "The magnetic order is undecided, since the lowest states are too close to rank with confidence. DFT often gives a metal weak moments that the real one lacks, so this one's may not be real."]}, "run_times": {"this_property": ["r²SCAN single point (24 atoms, 162 k-points, spin-polarised): 30 s on 8 vCPUs (Intel Xeon).", "NumPy and SciPy, dipolar sum over the spin density: 8 s on 8 vCPUs (Intel Xeon).", "r²SCAN single point with force-theorem magnetic anisotropy, continued from the converged state, 2 runs (24 atoms, 162 k-points, spin-polarised): 1.7 min and 5.1 min (1,296-point k-mesh for the non-self-consistent bands) on 8 vCPUs (Intel Xeon).", "Together these used 59 vCPU-minutes."]}}